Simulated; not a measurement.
{"property": "how strain changes a point defect's energies", "host": "bcc Mo", "formula": "Mo", "defect": "Sb on a site of Mo", "symbol": "Sb_Mo", "method": "Plane-wave PAW DFT, in a supercell of 128 sites with 6×6×6 k-points, Methfessel–Paxton smearing of 0.2 eV and the defect's own symmetry, at 0 K and without vibrations, dispersion or spin–orbit coupling. It started on that site and was rattled and relaxed, and no other site was searched. PBEsol relaxed the atoms to 0.005 eV/Å without strain, and to 0.01 at each strain of the series. r²SCAN and RPBE each moved the atoms again, without strain. Each method has its own lattice and elastic constants, and its cutoff's middle is 390 eV in PBEsol, 450 eV in r²SCAN and 390 eV in RPBE. Each relaxed cell was searched for lower electronic states of that symmetry. A strained one starts from the unstrained structure and magnetic order, so another form may come lower under strain. Dipoles come from the stress less the perfect supercell's, averaged over the defect's own symmetry.", "known_error": "On about 4×4×4 k-points the main method (PBEsol, or RPBE in Fe, Co and Ni) missed 63 measured volumes of solutes and vacancies in elemental metals by just over 25% of their mean size on average, with every clear sign right, which narrowly fails a mark that was set beforehand. It was worst in iron and for both vacancies that were checked, whose contractions came out about twice the measured ones. No compound was checked. The series' departures from straight lines depend on the k-mesh, and are unsure.", "definitions": "Strain and stress are positive in tension. The conventional cell's a lies along x and its b in the plane of x and y, and tensors are listed as xx, yy, zz, yz, xz and xy. The elastic dipole is minus the formation energy's slope in the strain, with the atoms' chemical potentials fixed. The relaxation volume is that energy's slope in the pressure, where 1 Å³ is 6.24 meV/GPa. It's the crystal's change of volume at a fixed number of sites. An atom's listed neighbours are only its nearest, and may leave out bonds that are over about a tenth longer. Under biaxial strain the crystal is a film on the named plane with a free face, and under uniaxial stress a bar along the named direction with free sides, both by linear elasticity.", "notes": [], "host_crystal": {"space_group": "Im-3m", "a_b_c_Å": {"PBEsol": [3.13, 3.13, 3.13], "r²SCAN": [3.151, 3.151, 3.151], "RPBE": [3.175, 3.175, 3.175]}, "volume_per_atom_Å3": {"PBEsol": 15.33, "r²SCAN": 15.64, "RPBE": 16.0}, "bulk_modulus_GPa": {"PBEsol": 280, "r²SCAN": 272, "RPBE": 249}, "elastic_constants_in_PBEsol_GPa": {"C11": 498, "C12": 171, "C44": 106}}, "structure_in_PBEsol": {"point_group_within_0.04_Å": "m-3m", "in_words": "One Sb has 8 Mo at 2.77 Å, and lies on a site of Mo, which in the perfect crystal has 8 neighbours at a mean 2.71 Å.", "nearest_atoms_Å": ["Sb 0.00 0.00 0.00", "Mo 1.60 1.60 -1.60", "Mo -1.60 -1.60 1.60", "Mo -1.60 -1.60 -1.60", "Mo -1.60 1.60 -1.60", "Mo 1.60 1.60 1.60", "Mo 1.60 -1.60 -1.60", "Mo 1.60 -1.60 1.60", "Mo -1.60 1.60 1.60"]}, "Bader_charges_and_volumes_in_PBEsol": "Sb -0.35 e and 18.2 Å³", "elastic_dipole_eV": {"PBEsol": [6.3, 6.3, 6.3, 0.0, 0.0, 0.0], "r²SCAN": [6.2, 6.2, 6.2, 0.0, 0.0, 0.0], "RPBE": [6.3, 6.3, 6.3, 0.0, 0.0, 0.0]}, "relaxation_volume_Å3": {"PBEsol": 3.6, "r²SCAN": 3.7, "RPBE": 4.1}, "slopes_of_the_formation_energy": {"meV_per_%_of_biaxial_strain": {"(1 1 0)": {"PBEsol": -69, "r²SCAN": -69, "RPBE": -70}}, "meV_per_%_of_strain_under_uniaxial_stress": {"[1 0 0]": {"PBEsol": -31, "r²SCAN": -32, "RPBE": -31}}}, "agreement_of_the_methods": "Each of the defect's volumes and slopes has 3 methods. Of the 3 that aren't close to zero, they agree on every sign, and their range is a median 3% of the largest size.", "series_in_PBEsol": {"hydrostatic_pressure": {"volume_change_%": [-1.5, 0.0, 1.5], "pressure_GPa": [4.34, 0.0, -4.06], "defect": {"change_in_formation_energy_meV": [94, 0, -95], "mean_distance_from_Sb_to_its_8_nearest_Mo_Å": [2.759, 2.775, 2.791]}}, "biaxial_strain_on_(1 1 0)": {"strain_%": [-2.0, -1.0, 0.0, 1.0, 2.0], "stress_GPa": [-10.17, -4.84, 0.0, 4.36, 8.28], "volume_change_per_unit_strain": 1.09, "defect": {"change_in_formation_energy_meV": [138, 69, 0, -68, -138], "mean_distance_from_Sb_to_its_8_nearest_Mo_Å": [2.753, 2.764, 2.775, 2.787, 2.798]}}, "uniaxial_stress_along_[1 0 0]": {"strain_%": [-1.0, 0.0, 1.0], "stress_GPa": [-4.2, 0.0, 4.0], "volume_change_per_unit_strain": 0.49, "defect": {"change_in_formation_energy_meV": [25, 0, -36], "mean_distance_from_Sb_to_its_8_nearest_Mo_Å": [2.77, 2.775, 2.78]}}}, "run_times": ["PBEsol relaxation, in the DFT code (128 atoms): 78 s on 32 vCPUs (AMD EPYC).", "PBEsol relaxation and search for lower states of the perfect supercell, in the DFT code (128 atoms): 113 s on 32 vCPUs (AMD EPYC).", "PBEsol relaxation and search for lower states, in the DFT code (128 atoms): 764 s on 32 vCPUs (AMD EPYC).", "PBEsol relaxations and searches for lower states under strain of the perfect supercell, in the DFT code, 3 runs (128 atoms): 189 to 1,262 s each on 32 vCPUs (AMD EPYC).", "PBEsol relaxations and searches for lower states under strain, in the DFT code, 3 runs (128 atoms): 1,212 to 3,067 s each on 32 vCPUs (AMD EPYC).", "r²SCAN relaxation and search for lower states of the perfect supercell, in the DFT code (128 atoms): 97 s on 32 vCPUs (AMD EPYC).", "r²SCAN relaxation and search for lower states, in the DFT code (128 atoms): 508 s on 32 vCPUs (AMD EPYC).", "RPBE relaxation and search for lower states of the perfect supercell, in the DFT code (128 atoms): 63 s on 32 vCPUs (AMD EPYC).", "RPBE relaxation and search for lower states, in the DFT code (128 atoms): 313 s on 32 vCPUs (AMD EPYC)."]}